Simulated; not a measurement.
{"material": "β-Al₀.₅Ga₁.₅O₃/β-Al₁.₂₅In₀.₅Ga₀.₂₅O₃ on β-Al₀.₅Ga₁.₅O₃(010)", "family": "junctions of β-Ga₂O₃'s alloys", "design": {"substrate": "beta-Al0.5Ga1.5O3", "face": "010", "first": "beta-Al0.5Ga1.5O3", "second": "beta-Al1.25In0.5Ga0.25O3"}, "junction": "β-Al₀.₅Ga₁.₅O₃/β-Al₁.₂₅In₀.₅Ga₀.₂₅O₃ on β-Al₀.₅Ga₁.₅O₃(010)", "structure": "β-gallia", "substrate": "β-Al₀.₅Ga₁.₅O₃", "face": "(010)", "method": {"program": "dft", "version": "0.2.0 for most permittivities and relaxations of superlattices", "settings": "PAW at 520 eV. Each layer is relaxed in r²SCAN as a strained bulk crystal. Its band edges are those of a dielectric-dependent hybrid, which is PBE0 with its share of exact exchange set once to the inverse of the layer's electronic permittivity in r²SCAN. r²SCAN adds the shifts from a finer k-mesh and from spin–orbit coupling. The potentials at the atoms of an r²SCAN superlattice line up the two layers, whose middles are held while the interfaces relax, and the barriers are the mean of its two interfaces'."}, "check_against_measurements": {"summary": "The barrier for electrons was compared with 10 measured junctions of β-(Al,Ga)₂O₃ on β-Ga₂O₃ (Bhuiyan et al., 2020, 2021 and 2023; Wakabayashi et al., 2018), each a valence offset from photoemission plus measured gaps, with up to 52% Al, which was rounded to eighths. Its mean error was 0.07 eV in a value and 0.12 eV in a change between two junctions, but nine of the ten come from one laboratory and are uncertain by 0.15 to 0.2 eV, and four are on (100), which isn't offered here since its calculated value depends by up to 0.2 eV on where the alloy's cell is cut. The barrier for holes, on which the type of alignment rests, failed its check, and the face's effect, alloys with In or more Al, other substrates and the gaps are unchecked.", "properties": {"barrier for electrons": {"bar": "met", "least_change_taken_as_resolved": "0.2 eV"}}, "failed": {"barrier for holes": "an error in a change of 0.133 eV, against a bar of 0.06 and 0.125 for predicting no change"}}, "warnings": "An alloy is one small ordered cell, the interfaces are undoped, and the atoms don't vibrate. Whether a layer could be grown, or would relax its strain, separate or take another structure, is untested.", "definitions": "The barrier for electrons is the second layer's conduction edge less the first's, and that for holes is the first's valence edge less the second's. Of the four methods, the last is the result, and the only one that the check against measurements speaks of. The substrate only sets the lattice in the plane. Strain is positive under tension, against a lattice that in an alloy is interpolated linearly between calculated ones.", "barriers_from_the_first_layer_into_the_second_eV": {"r²SCAN": {"electrons": -0.117, "holes": 0.052}, "HSE06": {"electrons": -0.195, "holes": 0.066}, "dielectric-dependent hybrid": {"electrons": -0.141, "holes": 0.195}, "that hybrid with spin–orbit coupling": {"electrons": -0.141, "holes": 0.196}}, "calculated_alignment": "staggered (type II)", "layers": [{"material": "β-Al₀.₅Ga₁.₅O₃", "is_an_ordered_model_of_an_alloy": true, "strains_along_the_cell_vectors_in_the_plane_percent": [0.0, 0.0], "principal_strains_in_the_plane_percent": [-0.0, 0.0], "strain_along_the_growth_percent": -0.35, "mean_bonds_A": {"Al–O": 1.939, "Ga–O": 1.987, "Ga–O in tetrahedra": 1.842}, "electronic_permittivity_r2scan": 3.55, "share_of_exact_exchange": 0.282, "orbitals_of_the_edges_r2scan": {"valence": {"O 2p": 0.984, "Ga 3d": 0.011}, "conduction": {"O 2s": 0.308, "O 2p": 0.046, "Al 3s": 0.074, "Ga 4s": 0.559, "Ga 4p": 0.012}}, "gap_eV": {"r²SCAN": 3.394, "HSE06": 4.526, "dielectric-dependent hybrid": 5.583, "that hybrid with spin–orbit coupling": 5.583}, "structure_before_relaxing_A": {"symbols": ["O", "O", "O", "O", "O", "O", "O", "O", "O", "O", "O", "O", "Al", "Al", "Ga", "Ga", "Ga", "Ga", "Ga", "Ga"], "cell": [[5.761, 0.0, 0.0], [-2.910677, 11.787965, 0.0], [0.0, 0.0, 3.007]], "positions": [[0.153448, 1.945014, 0.0], [2.739896, 2.039318, 0.0], [0.036881, 5.846831, 0.0], [2.813442, 5.941134, 0.0], [0.110427, 9.748647, 0.0], [2.696875, 9.842951, 0.0], [4.26878, 0.047152, 1.5035], [1.565766, 3.854665, 1.5035], [4.152213, 3.948968, 1.5035], [-1.30189, 7.838997, 1.5035], [1.284557, 7.933301, 1.5035], [-1.418457, 11.740813, 1.5035], [2.962416, 4.007908, 0.0], [-0.112093, 7.780057, 0.0], [1.343246, 1.886074, 1.5035], [1.507077, 9.901891, 1.5035], [4.318034, 1.060917, 0.0], [-1.467711, 10.727048, 0.0], [-0.012373, 4.833066, 1.5035], [2.862695, 6.954899, 1.5035]]}, "structure_after_relaxing_A": {"symbols": ["O", "O", "O", "O", "O", "O", "O", "O", "O", "O", "O", "O", "Al", "Al", "Ga", "Ga", "Ga", "Ga", "Ga", "Ga"], "cell": [[5.761, 0.0, 0.0], [-2.910677, 11.787965, 0.0], [0.0, 0.0, 2.996331]], "positions": [[0.148571, 1.977294, -0.0], [2.762828, 2.112978, -0.0], [0.02595, 5.896006, -0.0], [2.824373, 5.89196, 0.0], [0.087495, 9.674987, 0.0], [2.701752, 9.810671, 0.0], [4.266325, 0.030011, 1.498166], [1.598847, 3.895765, 1.498166], [4.111105, 3.992489, 1.498166], [-1.260782, 7.795476, 1.498166], [1.251476, 7.8922, 1.498166], [-1.416002, 11.757954, 1.498166], [2.954173, 4.044732, -0.0], [-0.10385, 7.743233, 0.0], [1.365793, 1.907407, 1.498166], [1.48453, 9.880558, 1.498166], [4.314434, 1.085655, -0.0], [-1.464111, 10.702311, 0.0], [-0.021219, 4.838561, 1.498166], [2.871541, 6.949404, 1.498166]]}}, {"material": "β-Al₁.₂₅In₀.₅Ga₀.₂₅O₃", "is_an_ordered_model_of_an_alloy": true, "strains_along_the_cell_vectors_in_the_plane_percent": [-0.6, -1.6], "principal_strains_in_the_plane_percent": [-2.21, -0.35], "strain_along_the_growth_percent": 1.34, "mean_bonds_A": {"In–O": 2.127, "Al–O": 1.967, "Al–O in tetrahedra": 1.777, "Ga–O in tetrahedra": 1.819}, "electronic_permittivity_r2scan": 3.32, "share_of_exact_exchange": 0.301, "orbitals_of_the_edges_r2scan": {"valence": {"O 2p": 0.968, "Al 3p": 0.019}, "conduction": {"O 2s": 0.275, "O 2p": 0.117, "In 5s": 0.249, "In 5p": 0.023, "Al 3s": 0.176, "Al 3p": 0.01, "Ga 4s": 0.148}}, "gap_eV": {"r²SCAN": 3.329, "HSE06": 4.397, "dielectric-dependent hybrid": 5.637, "that hybrid with spin–orbit coupling": 5.639}, "structure_before_relaxing_A": {"symbols": ["O", "O", "O", "O", "O", "O", "O", "O", "O", "O", "O", "O", "In", "In", "Al", "Al", "Al", "Al", "Al", "Ga"], "cell": [[5.761, 0.0, 0.0], [-2.910677, 11.787965, 0.0], [0.0, 0.0, 3.075743]], "positions": [[0.153448, 1.945014, 0.0], [2.739896, 2.039318, 0.0], [0.036881, 5.846831, 0.0], [2.813442, 5.941134, 0.0], [0.110427, 9.748647, 0.0], [2.696875, 9.842951, 0.0], [4.26878, 0.047152, 1.537871], [1.565766, 3.854665, 1.537871], [4.152213, 3.948968, 1.537871], [-1.30189, 7.838997, 1.537871], [1.284557, 7.933301, 1.537871], [-1.418457, 11.740813, 1.537871], [2.962416, 4.007908, 0.0], [-0.112093, 7.780057, 0.0], [1.343246, 1.886074, 1.537871], [1.507077, 9.901891, 1.537871], [4.318034, 1.060917, 0.0], [-1.467711, 10.727048, 0.0], [-0.012373, 4.833066, 1.537871], [2.862695, 6.954899, 1.537871]]}, "structure_after_relaxing_A": {"symbols": ["O", "O", "O", "O", "O", "O", "O", "O", "O", "O", "O", "O", "In", "In", "Al", "Al", "Al", "Al", "Al", "Ga"], "cell": [[5.761, 0.0, 0.0], [-2.910677, 11.787965, 0.0], [0.0, 0.0, 3.092903]], "positions": [[0.147539, 1.737196, 0.0], [2.695869, 1.807367, 0.0], [0.069675, 5.645428, -0.0], [2.783256, 6.062407, 0.0], [0.151237, 9.982845, -0.0], [2.68919, 10.053936, 0.0], [4.289872, 0.121023, 1.546451], [1.4106, 3.653926, 1.546451], [4.288019, 3.880786, 1.546451], [-1.393889, 7.988849, 1.546451], [1.405691, 8.158451, 1.546451], [-1.449665, 11.67378, 1.546451], [2.916848, 3.936153, 0.0], [-0.042899, 7.81434, -0.0], [1.271976, 1.707283, 1.546451], [1.554398, 10.091798, 1.546451], [4.301925, 0.98203, 0.0], [-1.458332, 10.798441, -0.0], [0.015122, 4.738031, 1.546451], [2.856796, 7.045584, 1.546451]]}}], "superlattice": {"thicknesses_A": {"β-Al₀.₅Ga₁.₅O₃": 10.5, "β-Al₁.₂₅In₀.₅Ga₀.₂₅O₃": 10.8}, "atoms_held": [2, 5, 9, 12, 16, 19, 22, 25, 29, 32, 36, 39, 44, 47, 50, 53, 58, 61, 64, 67, 71, 74, 78, 81, 85, 88, 93, 96, 100, 103, 107, 110, 113, 116, 121, 124, 127, 130, 135, 138], "structure_before_relaxing_A": {"symbols": ["O", "O", "O", "O", "O", "O", "O", "O", "O", "O", "O", "O", "O", "O", "O", "O", "O", "O", "O", "O", "O", "O", "O", "O", "O", "O", "O", "O", "O", "O", "O", "O", "O", "O", "O", "O", "O", "O", "O", "O", "O", "O", "Al", "Al", "Al", "Al", "Al", "Al", "Al", "Ga", "Ga", "Ga", "Ga", "Ga", "Ga", "Ga", "Ga", "Ga", "Ga", "Ga", "Ga", "Ga", "Ga", "Ga", "Ga", "Ga", "Ga", "Ga", "Ga", "Ga", "O", "O", "O", "O", "O", "O", "O", "O", "O", "O", "O", "O", "O", "O", "O", "O", "O", "O", "O", "O", "O", "O", "O", "O", "O", "O", "O", "O", "O", "O", "O", "O", "O", "O", "O", "O", "O", "O", "O", "O", "O", "O", "In", "In", "In", "In", "In", "In", "In", "Al", "Al", "Al", "Al", "Al", "Al", "Al", "Al", "Al", "Al", "Al", "Al", "Al", "Al", "Al", "Al", "Al", "Al", "Ga", "Ga", "Ga"], "cell": [[5.761, 0.0, 0.0], [-2.910677, 11.787965, 0.0], [0.0, 0.0, 21.312319]], "positions": [[0.148571, 1.977294, -0.0], [0.148571, 1.977294, 2.996331], [0.148571, 1.977294, 5.992662], [0.148571, 1.977294, 8.988993], [2.762828, 2.112978, 2.996331], [2.762828, 2.112978, 5.992662], [2.762828, 2.112978, 8.988993], [0.02595, 5.896006, -0.0], [0.02595, 5.896006, 2.996331], [0.02595, 5.896006, 5.992662], [0.02595, 5.896006, 8.988993], [2.824373, 5.89196, 2.996331], [2.824373, 5.89196, 5.992662], [2.824373, 5.89196, 8.988993], [0.087495, 9.674987, -0.0], [0.087495, 9.674987, 2.996331], [0.087495, 9.674987, 5.992662], [0.087495, 9.674987, 8.988993], [2.701752, 9.810671, 2.996331], [2.701752, 9.810671, 5.992662], [2.701752, 9.810671, 8.988993], [4.266325, 0.030011, 1.498166], [4.266325, 0.030011, 4.494497], [4.266325, 0.030011, 7.490828], [1.598847, 3.895765, 1.498166], [1.598847, 3.895765, 4.494497], [1.598847, 3.895765, 7.490828], [1.598847, 3.895765, 10.487159], [4.111105, 3.992489, 1.498166], [4.111105, 3.992489, 4.494497], [4.111105, 3.992489, 7.490828], [-1.260782, 7.795476, 1.498166], [-1.260782, 7.795476, 4.494497], [-1.260782, 7.795476, 7.490828], [-1.260782, 7.795476, 10.487159], [1.251476, 7.8922, 1.498166], [1.251476, 7.8922, 4.494497], [1.251476, 7.8922, 7.490828], [-1.416002, 11.757954, 1.498166], [-1.416002, 11.757954, 4.494497], [-1.416002, 11.757954, 7.490828], [-1.416002, 11.757954, 10.487159], [2.954173, 4.044732, -0.0], [2.954173, 4.044732, 2.996331], [2.954173, 4.044732, 5.992662], [2.954173, 4.044732, 8.988993], [-0.10385, 7.743233, 2.996331], [-0.10385, 7.743233, 5.992662], [-0.10385, 7.743233, 8.988993], [1.365793, 1.907407, 1.498166], [1.365793, 1.907407, 4.494497], [1.365793, 1.907407, 7.490828], [1.48453, 9.880558, 1.498166], [1.48453, 9.880558, 4.494497], [1.48453, 9.880558, 7.490828], [1.48453, 9.880558, 10.487159], [4.314434, 1.085655, -0.0], [4.314434, 1.085655, 2.996331], [4.314434, 1.085655, 5.992662], [4.314434, 1.085655, 8.988993], [-1.464111, 10.702311, 2.996331], [-1.464111, 10.702311, 5.992662], [-1.464111, 10.702311, 8.988993], [-0.021219, 4.838561, 1.498166], [-0.021219, 4.838561, 4.494497], [-0.021219, 4.838561, 7.490828], [2.871541, 6.949404, 1.498166], [2.871541, 6.949404, 4.494497], [2.871541, 6.949404, 7.490828], [2.871541, 6.949404, 10.487159], [0.147539, 1.737196, 12.03361], [0.147539, 1.737196, 15.126513], [0.147539, 1.737196, 18.219416], [2.695869, 1.807367, 12.03361], [2.695869, 1.807367, 15.126513], [2.695869, 1.807367, 18.219416], [2.695869, 1.807367, 0.0], [0.069675, 5.645428, 12.03361], [0.069675, 5.645428, 15.126513], [0.069675, 5.645428, 18.219416], [2.783256, 6.062407, 12.03361], [2.783256, 6.062407, 15.126513], [2.783256, 6.062407, 18.219416], [2.783256, 6.062407, 0.0], [0.151237, 9.982845, 12.03361], [0.151237, 9.982845, 15.126513], [0.151237, 9.982845, 18.219416], [2.68919, 10.053936, 12.03361], [2.68919, 10.053936, 15.126513], [2.68919, 10.053936, 18.219416], [2.68919, 10.053936, 0.0], [4.289872, 0.121023, 10.487158], [4.289872, 0.121023, 13.580061], [4.289872, 0.121023, 16.672964], [4.289872, 0.121023, 19.765867], [1.4106, 3.653926, 13.580061], [1.4106, 3.653926, 16.672964], [1.4106, 3.653926, 19.765867], [4.288019, 3.880786, 10.487158], [4.288019, 3.880786, 13.580061], [4.288019, 3.880786, 16.672964], [4.288019, 3.880786, 19.765867], [-1.393889, 7.988849, 13.580061], [-1.393889, 7.988849, 16.672964], [-1.393889, 7.988849, 19.765867], [1.405691, 8.158451, 10.487158], [1.405691, 8.158451, 13.580061], [1.405691, 8.158451, 16.672964], [1.405691, 8.158451, 19.765867], [-1.449665, 11.67378, 13.580061], [-1.449665, 11.67378, 16.672964], [-1.449665, 11.67378, 19.765867], [2.916848, 3.936153, 12.03361], [2.916848, 3.936153, 15.126513], [2.916848, 3.936153, 18.219416], [-0.042899, 7.81434, 12.03361], [-0.042899, 7.81434, 15.126513], [-0.042899, 7.81434, 18.219416], [-0.042899, 7.81434, 0.0], [1.271976, 1.707283, 10.487158], [1.271976, 1.707283, 13.580061], [1.271976, 1.707283, 16.672964], [1.271976, 1.707283, 19.765867], [1.554398, 10.091798, 13.580061], [1.554398, 10.091798, 16.672964], [1.554398, 10.091798, 19.765867], [4.301925, 0.98203, 12.03361], [4.301925, 0.98203, 15.126513], [4.301925, 0.98203, 18.219416], [-1.458332, 10.798441, 12.03361], [-1.458332, 10.798441, 15.126513], [-1.458332, 10.798441, 18.219416], [-1.458332, 10.798441, 0.0], [0.015122, 4.738031, 10.487158], [0.015122, 4.738031, 13.580061], [0.015122, 4.738031, 16.672964], [0.015122, 4.738031, 19.765867], [2.856796, 7.045584, 13.580061], [2.856796, 7.045584, 16.672964], [2.856796, 7.045584, 19.765867]]}, "structure_after_relaxing_A": {"symbols": ["O", "O", "O", "O", "O", "O", "O", "O", "O", "O", "O", "O", "O", "O", "O", "O", "O", "O", "O", "O", "O", "O", "O", "O", "O", "O", "O", "O", "O", "O", "O", "O", "O", "O", "O", "O", "O", "O", "O", "O", "O", "O", "Al", "Al", "Al", "Al", "Al", "Al", "Al", "Ga", "Ga", "Ga", "Ga", "Ga", "Ga", "Ga", "Ga", "Ga", "Ga", "Ga", "Ga", "Ga", "Ga", "Ga", "Ga", "Ga", "Ga", "Ga", "Ga", "Ga", "O", "O", "O", "O", "O", "O", "O", "O", "O", "O", "O", "O", "O", "O", "O", "O", "O", "O", "O", "O", "O", "O", "O", "O", "O", "O", "O", "O", "O", "O", "O", "O", "O", "O", "O", "O", "O", "O", "O", "O", "O", "O", "In", "In", "In", "In", "In", "In", "In", "Al", "Al", "Al", "Al", "Al", "Al", "Al", "Al", "Al", "Al", "Al", "Al", "Al", "Al", "Al", "Al", "Al", "Al", "Ga", "Ga", "Ga"], "cell": [[5.761, 0.0, 0.0], [-2.910677, 11.787965, 0.0], [0.0, 0.0, 21.312319]], "positions": [[0.191486, 1.875408, -0.112752], [0.163053, 1.969296, 2.969026], [0.148571, 1.977294, 5.992662], [0.20332, 1.875285, 9.069852], [2.756411, 2.09398, 2.99336], [2.762828, 2.112978, 5.992662], [2.743451, 2.074168, 9.038782], [0.054818, 5.70582, -0.108083], [0.026911, 5.881665, 2.963266], [0.02595, 5.896006, 5.992662], [0.054057, 5.889931, 9.065087], [2.792892, 5.842537, 3.026266], [2.824373, 5.89196, 5.992662], [2.796599, 5.855123, 8.974798], [0.12256, 9.932397, -0.086875], [0.0986, 9.699048, 2.996021], [0.087495, 9.674987, 5.992662], [0.099125, 9.723199, 8.971999], [2.695815, 9.884661, 2.986048], [2.701752, 9.810671, 5.992662], [2.69389, 9.896825, 9.01723], [4.273047, 0.088388, 1.470168], [4.266325, 0.030011, 4.494497], [4.271227, 0.06073, 7.508187], [1.595808, 3.847557, 1.479713], [1.598847, 3.895765, 4.494497], [1.590738, 3.881049, 7.489722], [1.484549, 3.782692, 10.394441], [4.089327, 3.960577, 1.516205], [4.111105, 3.992489, 4.494497], [4.121556, 3.987764, 7.46279], [-1.372875, 7.830807, 1.70069], [-1.260782, 7.795476, 4.494497], [-1.256811, 7.7746, 7.463815], [-1.330407, 7.876589, 10.281073], [1.31877, 7.955982, 1.614795], [1.251476, 7.8922, 4.494497], [1.258475, 7.897764, 7.484031], [-1.420103, 11.719691, 1.417332], [-1.416002, 11.757954, 4.494497], [-1.407631, 11.750977, 7.495235], [-1.426927, 11.743381, 10.577647], [2.927767, 3.972092, 0.035429], [2.943733, 4.003995, 3.017279], [2.954173, 4.044732, 5.992662], [2.943167, 3.991199, 8.925666], [-0.092998, 7.764508, 3.054276], [-0.10385, 7.743233, 5.992662], [-0.076157, 7.782949, 8.915849], [1.354647, 1.851138, 1.442991], [1.365793, 1.907407, 4.494497], [1.352644, 1.87999, 7.514626], [1.547217, 9.969945, 1.444878], [1.48453, 9.880558, 4.494497], [1.489101, 9.923356, 7.508663], [1.533088, 9.98989, 10.55984], [4.314108, 1.07218, -0.081995], [4.321414, 1.089028, 2.995094], [4.314434, 1.085655, 5.992662], [4.320446, 1.090352, 9.033704], [-1.445146, 10.723779, 2.968457], [-1.464111, 10.702311, 5.992662], [-1.44895, 10.742231, 9.035036], [-0.030963, 4.774138, 1.483548], [-0.021219, 4.838561, 4.494497], [-0.01985, 4.861201, 7.518521], [2.839503, 6.889559, 1.541907], [2.871541, 6.949404, 4.494497], [2.871329, 6.941657, 7.486665], [2.861468, 6.98974, 10.408142], [0.153344, 1.815136, 12.055502], [0.147539, 1.737196, 15.126513], [0.146333, 1.798039, 18.212406], [2.716956, 1.875084, 12.026683], [2.695869, 1.807367, 15.126513], [2.707882, 1.838992, 18.222072], [2.73407, 2.053105, -0.079312], [0.037964, 5.602342, 12.047356], [0.069675, 5.645428, 15.126513], [0.007505, 5.595506, 18.229053], [2.808855, 6.111272, 12.024767], [2.783256, 6.062407, 15.126513], [2.738347, 6.057836, 18.201479], [2.804931, 5.882289, -0.015928], [0.12294, 9.924395, 12.077318], [0.151237, 9.982845, 15.126513], [0.148441, 9.953195, 18.214712], [2.729886, 9.979643, 12.110387], [2.68919, 10.053936, 15.126513], [2.700166, 10.04068, 18.195795], [2.728055, 9.98377, -0.112091], [4.275267, 0.100713, 10.57505], [4.291564, 0.112775, 13.579817], [4.289872, 0.121023, 16.672964], [4.288966, 0.07822, 19.689715], [1.435806, 3.6709, 13.571181], [1.4106, 3.653926, 16.672964], [1.481877, 3.739662, 19.846852], [4.219581, 3.982696, 10.285103], [4.283128, 3.861419, 13.56366], [4.288019, 3.880786, 16.672964], [4.174367, 3.940371, 19.960872], [-1.384517, 7.976466, 13.56422], [-1.393889, 7.988849, 16.672964], [-1.448736, 7.938782, 19.767071], [1.309313, 7.988222, 10.361745], [1.373043, 8.139218, 13.559107], [1.405691, 8.158451, 16.672964], [1.380883, 8.103927, 19.777871], [-1.441425, 11.704861, 13.593231], [-1.449665, 11.67378, 16.672964], [-1.428203, 11.732625, 19.725772], [2.96109, 4.011477, 11.96569], [2.916848, 3.936153, 15.126513], [2.944187, 3.969093, 18.264833], [-0.098003, 7.748381, 11.961888], [-0.042899, 7.81434, 15.126513], [-0.061688, 7.765442, 18.239495], [-0.129105, 7.789858, 0.039399], [1.344479, 1.817541, 10.557731], [1.286584, 1.748914, 13.600132], [1.271976, 1.707283, 16.672964], [1.340698, 1.79498, 19.712883], [1.534913, 10.061848, 13.607074], [1.554398, 10.091798, 16.672964], [1.541742, 10.034456, 19.703191], [4.317477, 1.031345, 12.074248], [4.301925, 0.98203, 15.126513], [4.314989, 1.006132, 18.195575], [-1.452818, 10.796798, 12.080434], [-1.458332, 10.798441, 15.126513], [-1.450476, 10.787991, 18.209563], [-1.456836, 10.797354, -0.092214], [0.00463, 4.785646, 10.455563], [0.015827, 4.720738, 13.590661], [0.015122, 4.738031, 16.672964], [-0.021078, 4.691053, 19.779541], [2.845633, 7.062606, 13.583944], [2.856796, 7.045584, 16.672964], [2.815079, 6.955061, 19.802031]]}}, "run_times": ["r²SCAN relaxation of a strained layer in the DFT code, 2 runs (20 atoms): 26 to 42 s each on 16 vCPUs (AMD EPYC, Intel Xeon).", "r²SCAN bands and permittivity of a strained layer in the DFT code, 2 runs (20 atoms): 60 to 262 s each on 16 vCPUs (AMD EPYC, Intel Xeon).", "r²SCAN, HSE06, dielectric-dependent hybrid and spin–orbit levels of a strained layer in the DFT code, 2 runs (20 atoms): 65 to 72 s each on 16 vCPUs (AMD EPYC).", "r²SCAN relaxation of the superlattice (140 atoms): 152 s on 16 vCPUs (Intel Xeon)."]}